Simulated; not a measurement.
{"formula": "Ni6GaAl2", "space_group": "P-3m1", "property": "optical response and colour of a metal", "method": {"name": "r²SCAN", "program": "dft", "known_error": "In our tests on 21 metals, its reflectance near 633 nm missed the measured one by 4 percentage points in the median, but by 19 to 28 in copper, TiN and AuAl₂, and in an earlier test by 38 in VN."}, "notes": ["The spectrum is that of independent particles, without local fields or spin–orbit coupling. The free electrons' damping isn't calculated, but taken as 0.1 eV. The transitions between bands are smeared by 0.1 eV, and their lifetimes, which would smooth peaks and dips, are left out.", "A reflectance is a flat surface's at normal incidence, and the colour is that of its mirror reflection in daylight. They and ε are means over polarisations. The film is free-standing and has that mean ε, and the sunlight is AM1.5G. The sphere is far smaller than the wavelength, and a value for a range is a mean over photon energy.", "The lowest plasmon is taken as the first energy at which ε₁ rises through zero with an ε₂ under 2, or under 5 if that zero is sharp. The strongest peak of energy loss can lie far higher. Over 8 eV ε₁ often grazes zero, so the plasmon can be many eV wide, and another zero could have counted. Its energy hasn't been tested against measurement."], "values": {"unscreened_plasma_energy_of_free_electrons_eV": 4.6, "least_unscreened_plasma_energy_over_polarisations_eV": 4.46, "polarisation_of_plasmon_and_onset": "none, as they are those of the mean ε", "lowest_plasmon_eV": 16.26, "interband_onset_eV": null, "reflectance_percent": {"450 nm": 48, "550 nm": 55, "633 nm": 61, "650 nm": 62}, "permittivity_at_633_nm": {"ε1": -7.3, "ε2": 15}, "interband_ε2": {"0.5 eV": 68, "0.75 eV": 36, "1 eV": 31, "1.25 eV": 22, "1.5 eV": 20, "2 eV": 14, "3 eV": 7.4, "5 eV": 12}, "plasmonic_quality_−ε1/ε2_at_633_nm": 0.48, "colour_CIELAB": {"L*": 79, "a*": 1, "b*": 8, "C*": 8}, "sunlight_absorbed_by_an_opaque_piece_percent": 38, "daylight_through_a_10_nm_film_percent": 33, "width_of_hyperbolic_range_eV": 0.0, "absorption_of_a_small_sphere_in_water_um2_per_um3": {"400 to 700 nm": 25, "700 to 1350 nm": 5.7}, "mean_interband_ε2_from_800_to_2500_nm": 31}, "structure": {"cell": {"a": 3.992, "c": 7.363}, "sites": [["Ni", "2c", 0, 0, 0.3309], ["Ni", "2d", "1/3", "2/3", 0.1046], ["Ni", "2d", "1/3", "2/3", 0.4436], ["Ga", "1a", 0, 0, 0], ["Al", "2d", "1/3", "2/3", 0.7625]], "relaxed_in": "r²SCAN", "starting_structure": "a calculated one from the Alexandria database"}, "ground_state": {"method": "r²SCAN", "program": "dft", "energy_above_hull_meV_per_atom": 80, "magnetic_order": "none"}, "notes_on_the_results": {"notes": ["The free electrons' plasma energy is 4.60 eV (4.7 across c and 4.5 along c). The mean ε₁ first rises through zero at 3.33 eV, but with an ε₂ of 6.2 that is too damped to count as a plasmon. The lowest zero that is sharp, or has little loss, is the plasmon at 16.26 eV.", "Up to 8 eV, the mean ε₂ of the transitions between bands has a local peak of 13 at 4.9 eV. It is already over 1 at 0.3 eV, the lowest energy that is looked at, so no onset is given. A clear window, in which it stays under 1 just above the plasmon, is looked for only where the plasmon lies under 5 eV.", "At 633 nm, depending on the polarisation, it reflects 60% across c and 62% along c, a contrast of 2 points.", "Between 0.5 and 5 eV, a small sphere of it in water absorbs with its most prominent peak at 3.27 eV, where its cross-section for each volume is 44 μm² per μm³ and ε is −0.49 + 6.4i for the polarisation that absorbs most. The sphere's plasmon needs ε₁ near −3.5 and a small ε₂.", "From 5.97 eV to 6.43 eV, ε₁ is negative for one polarisation and positive for another, and that is the widest of several such stretches. But to count as hyperbolic it has to be larger in size than ε₂ in both, and no such range is 0.05 eV wide. Within that stretch it comes nearest at 6.28 eV, where ε is 1.1 + 7.7i across c and −0.99 + 6.8i along c."]}, "run_times": {"this_property": ["r²SCAN single point with independent-particle optics (9 atoms, 726 k-points, 130 bands, k·p interpolation between the k-points): 2.5 min on 4 vCPUs (Intel Xeon)."]}}